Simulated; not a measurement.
{"material": "amorphous SiO₂/largely crystalline HfO₂ with an oxide layer of 75% Dy and 25% Rb", "family": "dipole layers between amorphous silica and largely crystalline hafnia", "design": {"dopant": "Rb", "codopant": "Dy", "share": 75}, "added_cations_1e14_per_cm2": {"Dy": 5.44, "Rb": 1.81}, "method": "Learned potentials made this structure. NEP89 quenched the two films, and PET-MAD relaxed them, and then, with every mass set to 25 u, melted the middle of the stack at 5000 K, held it at 3200 K for 4.5 ps, cooled it to 1400 K in 9 ps and then to 100 K, and relaxed it. r²SCAN in our DFT code at 500 eV (PAW, Γ point, dipole correction) then relaxed it for up to 12 steps, towards 0.12 eV/Å. Atoms tagged 0 stayed where the potentials put them, and those tagged 2 moved as one body. The undoped stacks' and crystalline oxides' values were calculated beforehand in our DFT code, with the same PAW files. A threshold shift is the vacuum step of a blank, which is the same stack with a layer of HfO₂, less this stack's. The learned potential is poor for open 4f shells, so it melted Y in place of Dy, and only the DFT relaxation tells the two apart. There Dy is trivalent, with its 4f electrons held in the core, so their levels are left out of the gap.", "check_against_measurements": "This method missed its check: for six elements, differences between mean shifts were 0.32 V off, where 0.25 was allowed and predicting no change gives 0.44. That supports a large change's direction, and not its size. The other quantities are unchecked. Measured with Dy alone, in other stacks: about −0.25 V from a 1 nm cap, of which an unknown share reached the interface (Van Elshocht et al., Journal of Vacuum Science and Technology B 27, 209, 2009). No measured shift was compared for Rb.", "limits": "There is no silicon channel, gate metal or fixed charge, and the layer was put at the interface by hand. The potentials have no explicit long-range electrostatics. PET-MAD's energies favour large dipoles more than r²SCAN's do, so it probably exaggerates differences between layers. The slab's free faces can set its gap. The melt's height is fixed by an assumed volume for each oxide, which the added thickness mostly repeats.", "note": "This is one small glass. Its step scatters from glass to glass by 0.6 to 1.2 V, depending on the layer, so only the mean of many is a prediction. A state's shares are as our DFT code divides it among the atoms, and another division would give other shares.", "caution": "Some of these results are doubtful; see the notes after them.", "zero_of_the_shifts": "The blank only adds HfO₂ to HfO₂, which should shift nothing, yet its vacuum step lies 0.26 ± 0.05 V from that of the stack with no layer, for an unknown cause. So the zero of these shifts is unsure by about that much, and those from the blank were mostly more negative than the measured ones.", "threshold_shift_of_all_cells_V": {"mean": -0.789, "standard_error": 0.092, "cells": 127, "mean_from_the_stack_with_no_layer": -0.521}, "r2SCAN": {"vacuum_step_hafnia_less_silica_eV": -1.3, "slab_gap_eV": 4.057, "highest_filled_state_shares": {"Si": 0.02, "O": 0.95, "Hf": 0.01, "Dy": 0.02, "Rb": 0.0}, "lowest_empty_state_shares": {"Si": 0.0, "O": 0.39, "Hf": 0.61, "Dy": 0.0, "Rb": 0.0}, "threshold_shift_V": -0.792, "largest_force_left_eV_per_angstrom": 0.103, "dopants": {"Dy": {"effective_coordination_number": 5.36, "oxygen_bond_angstrom": 2.247, "share_of_its_oxygens_on_Si": 0.48, "share_of_its_oxygens_on_Hf": 0.48}, "Rb": {"effective_coordination_number": 6.79, "oxygen_bond_angstrom": 3.064, "share_of_its_oxygens_on_Si": 0.6, "share_of_its_oxygens_on_Hf": 0.47}}, "Si_O_Si_bridges": 43, "oxygens_on_one_Si": 10, "O_O_bonds": 0}, "structure_from_the_learned_potentials": {"cell_angstrom": [10.5, 10.5, 29.0], "elements": "Si O Si Si Si O O O O Si O O Si O O O O O Si O O Si O O Si Si O Si O Si O O O O Si O O Si O Si O O O Si Si O Si Si Si O Si O O O Si O O O O O O O O Si O O O O O Si O O O Hf Hf Hf Hf Hf Hf O Hf O Hf O O O O O Hf Hf O O O O Hf O O O Hf O O O O O Hf O O O O Hf Hf Hf Hf O O O O O O O O Hf O Hf O O O Hf O O O O Hf O O O O Hf O Hf O O Hf O O O O Dy O Dy Dy O Rb O O Rb O Dy O Dy O Dy", "tags": "111101100011101111100011001001100010010001111001001111000110010000110111121221211111212122211222211112121211212212112211112112211122112222221222111111111111111111", "positions_angstrom": [[7.285, 8.875, 11.815], [7.811, 10.43, 11.57], [4.481, 4.93, 11.802], [2.75, 7.972, 9.19], [8.864, 7.868, 6.266], [10.191, 1.672, 11.802], [2.048, 7.668, 10.618], [5.533, 2.681, 6.604], [7.373, 4.471, 5.964], [2.384, 2.802, 8.82], [0.345, 9.081, 11.734], [9.32, 3.779, 10.2], [6.642, 3.184, 15.605], [10.433, 10.126, 8.495], [3.528, 9.418, 9.438], [8.439, 1.242, 9.542], [7.36, 8.208, 10.32], [3.313, 1.645, 9.596], [8.321, 7.336, 9.347], [9.747, 3.645, 5.315], [7.304, 3.575, 8.408], [9.928, 2.061, 5.695], [4.91, 5.886, 13.025], [9.851, 7.335, 9.966], [4.35, 5.27, 8.724], [6.373, 3.944, 7.114], [3.712, 10.172, 13.706], [0.784, 9.171, 7.483], [3.167, 4.187, 8.605], [1.601, 5.156, 12.622], [0.514, 4.042, 12.181], [6.188, 0.344, 5.585], [8.029, 0.079, 7.43], [1.421, 7.861, 8.168], [0.026, 3.013, 11.011], [2.064, 2.247, 7.356], [4.922, 0.519, 7.938], [6.202, 2.599, 12.767], [10.311, 8.581, 6.346], [8.949, 4.845, 6.097], [3.718, 6.763, 8.803], [0.751, 6.592, 12.362], [8.31, 8.43, 12.939], [8.548, 4.449, 8.983], [4.314, 0.391, 9.386], [1.906, 10.106, 6.799], [2.13, 1.106, 6.223], [7.216, 1.089, 10.594], [5.07, 1.144, 6.438], [5.334, 5.141, 7.455], [5.307, 10.109, 13.529], [2.853, 5.031, 11.595], [5.696, 0.562, 10.257], [7.845, 5.815, 9.481], [7.746, 10.481, 5.825], [3.649, 1.097, 5.639], [9.071, 6.394, 5.592], [5.024, 5.079, 10.231], [4.89, 3.416, 12.328], [9.815, 1.931, 7.324], [0.899, 1.515, 5.224], [5.863, 1.083, 13.194], [9.45, 4.824, 7.654], [9.256, 0.728, 8.263], [8.181, 7.773, 7.752], [7.981, 8.925, 5.385], [7.966, 3.267, 16.619], [7.136, 2.461, 11.437], [8.751, 1.072, 5.108], [0.455, 7.625, 11.102], [5.741, 9.044, 12.34], [1.123, 2.915, 9.797], [3.054, 7.675, 14.594], [6.993, 9.171, 23.463], [5.341, 7.615, 18.531], [8.743, 6.587, 22.364], [5.241, 1.336, 22.362], [3.397, 4.701, 19.604], [5.241, 6.585, 22.365], [1.753, 0.729, 19.924], [6.946, 5.115, 19.805], [5.231, 1.098, 20.18], [8.777, 2.396, 18.293], [6.867, 8.962, 18.077], [1.74, 10.466, 23.833], [1.646, 8.662, 16.789], [10.496, 5.179, 21.885], [1.692, 6.237, 20.185], [10.492, 9.174, 23.464], [1.741, 6.586, 22.369], [10.488, 10.428, 21.88], [3.324, 8.355, 18.97], [5.396, 9.044, 20.09], [3.49, 10.423, 21.878], [10.492, 3.922, 23.466], [6.993, 2.448, 22.074], [1.739, 2.772, 23.889], [5.432, 3.883, 19.377], [8.85, 7.683, 18.514], [4.787, 7.532, 16.642], [8.564, 3.856, 19.624], [8.743, 8.023, 23.891], [10.102, 0.768, 18.088], [5.241, 10.464, 23.834], [6.955, 10.303, 19.761], [10.493, 7.704, 22.074], [8.819, 6.327, 20.265], [5.556, 4.33, 15.927], [8.74, 10.465, 23.838], [1.73, 7.299, 18.285], [8.743, 1.336, 22.364], [3.492, 9.172, 23.462], [10.287, 10.263, 19.847], [1.742, 8.025, 23.892], [3.117, 5.81, 17.995], [9.207, 8.788, 16.84], [6.994, 10.422, 21.878], [3.491, 7.698, 22.076], [8.587, 9.096, 19.969], [0.348, 8.538, 19.17], [10.382, 6.215, 18.128], [3.714, 10.157, 19.756], [10.491, 2.456, 22.071], [0.276, 10.083, 16.172], [0.878, 9.757, 14.304], [6.993, 7.698, 22.075], [8.739, 5.214, 23.836], [1.595, 2.092, 18.274], [8.731, 1.179, 20.245], [3.241, 3.136, 18.129], [5.242, 2.772, 23.888], [3.488, 5.171, 21.882], [0.011, 4.913, 19.711], [5.184, 6.293, 20.172], [6.989, 5.172, 21.88], [3.491, 2.449, 22.075], [5.24, 5.213, 23.838], [3.49, 3.92, 23.466], [8.743, 2.773, 23.891], [1.739, 1.338, 22.36], [0.066, 3.382, 18.045], [5.242, 8.023, 23.889], [6.992, 3.92, 23.464], [1.742, 5.215, 23.845], [7.184, 1.085, 18.175], [5.869, 9.547, 14.948], [4.01, 0.277, 17.887], [7.398, 10.308, 16.278], [1.65, 3.672, 19.992], [3.937, 5.797, 15.084], [9.66, 10.408, 12.996], [9.154, 0.472, 15.167], [7.328, 6.696, 14.833], [7.122, 6.422, 18.28], [2.082, 4.989, 14.136], [10.483, 3.246, 14.934], [7.064, 3.262, 13.998], [5.146, 2.175, 17.953], [1.581, 1.121, 16.534], [3.656, 9.287, 15.959], [6.018, 1.717, 15.937], [2.274, 8.72, 13.002]]}, "structure_after_r2SCAN": {"cell_angstrom": [10.5, 10.5, 29.0], "elements": "Si O Si Si Si O O O O Si O O Si O O O O O Si O O Si O O Si Si O Si O Si O O O O Si O O Si O Si O O O Si Si O Si Si Si O Si O O O Si O O O O O O O O Si O O O O O Si O O O Hf Hf Hf Hf Hf Hf O Hf O Hf O O O O O Hf Hf O O O O Hf O O O Hf O O O O O Hf O O O O Hf Hf Hf Hf O O O O O O O O Hf O Hf O O O Hf O O O O Hf O O O O Hf O Hf O O Hf O O O O Dy O Dy Dy O Rb O O Rb O Dy O Dy O Dy", "tags": "111101100011101111100011001001100010010001111001001111000110010000110111121221211111212122211222211112121211212212112211112112211122112222221222111111111111111111", "positions_angstrom": [[7.186, 8.913, 11.736], [7.745, 10.452, 11.48], [4.42, 4.941, 11.776], [2.745, 7.968, 9.185], [8.864, 7.868, 6.266], [10.122, 1.686, 11.719], [2.012, 7.7, 10.604], [5.533, 2.681, 6.604], [7.373, 4.471, 5.964], [2.384, 2.802, 8.82], [0.217, 9.075, 11.612], [9.31, 3.84, 10.198], [6.449, 3.241, 15.454], [10.433, 10.126, 8.495], [3.519, 9.42, 9.448], [8.425, 1.285, 9.51], [7.307, 8.217, 10.264], [3.278, 1.63, 9.595], [8.274, 7.326, 9.323], [9.747, 3.645, 5.315], [7.304, 3.575, 8.408], [9.928, 2.061, 5.695], [4.876, 5.857, 13.01], [9.815, 7.284, 9.888], [4.35, 5.27, 8.724], [6.373, 3.944, 7.114], [3.614, 10.334, 13.519], [0.784, 9.171, 7.483], [3.167, 4.187, 8.605], [1.534, 5.194, 12.577], [0.515, 4.014, 12.155], [6.188, 0.344, 5.585], [8.029, 0.079, 7.43], [1.421, 7.861, 8.168], [0.005, 3.031, 10.967], [2.064, 2.247, 7.356], [4.922, 0.519, 7.938], [6.115, 2.64, 12.652], [10.311, 8.581, 6.346], [8.949, 4.845, 6.097], [3.718, 6.763, 8.803], [0.633, 6.57, 12.267], [8.184, 8.474, 12.882], [8.531, 4.471, 8.972], [4.294, 0.395, 9.374], [1.906, 10.106, 6.799], [2.13, 1.106, 6.223], [7.182, 1.145, 10.536], [5.07, 1.144, 6.438], [5.334, 5.141, 7.455], [5.206, 10.172, 13.385], [2.8, 5.099, 11.565], [5.663, 0.618, 10.231], [7.778, 5.815, 9.457], [7.746, 10.481, 5.825], [3.649, 1.097, 5.639], [9.071, 6.394, 5.592], [5.007, 5.094, 10.227], [4.761, 3.386, 12.222], [9.815, 1.931, 7.324], [0.899, 1.515, 5.224], [5.864, 1.109, 13.082], [9.45, 4.824, 7.654], [9.256, 0.728, 8.263], [8.181, 7.773, 7.752], [7.981, 8.925, 5.385], [7.772, 3.329, 16.447], [7.09, 2.532, 11.352], [8.751, 1.072, 5.108], [0.391, 7.612, 11.029], [5.627, 9.099, 12.2], [1.099, 2.929, 9.759], [2.943, 7.768, 14.336], [6.743, 9.223, 23.209], [5.12, 7.692, 18.322], [8.493, 6.639, 22.11], [4.99, 1.387, 22.107], [3.16, 4.764, 19.353], [4.991, 6.636, 22.111], [1.517, 0.787, 19.701], [6.703, 5.166, 19.553], [4.985, 1.155, 19.92], [8.555, 2.438, 18.109], [6.646, 9.029, 17.849], [1.49, 10.518, 23.578], [1.465, 8.699, 16.556], [10.246, 5.23, 21.631], [1.458, 6.288, 19.922], [10.242, 9.225, 23.21], [1.491, 6.637, 22.114], [10.238, 10.479, 21.626], [3.075, 8.397, 18.77], [5.153, 9.106, 19.861], [3.24, 10.474, 21.623], [10.242, 3.973, 23.212], [6.743, 2.5, 21.82], [1.489, 2.824, 23.635], [5.196, 3.936, 19.146], [8.617, 7.736, 18.283], [4.539, 7.612, 16.453], [8.322, 3.917, 19.408], [8.493, 8.074, 23.637], [9.878, 0.815, 17.856], [4.991, 10.515, 23.58], [6.714, 10.356, 19.52], [10.243, 7.756, 21.819], [8.58, 6.389, 20.012], [5.345, 4.345, 15.834], [8.49, 10.516, 23.584], [1.501, 7.344, 18.03], [8.493, 1.388, 22.109], [3.242, 9.223, 23.208], [10.055, 10.301, 19.606], [1.491, 8.077, 23.638], [2.874, 5.844, 17.71], [9.004, 8.845, 16.624], [6.744, 10.473, 21.624], [3.241, 7.749, 21.822], [8.357, 9.155, 19.731], [0.124, 8.587, 18.926], [10.146, 6.269, 17.878], [3.466, 10.209, 19.511], [10.241, 2.507, 21.817], [0.103, 10.141, 15.99], [0.811, 9.852, 14.144], [6.742, 7.75, 21.82], [8.488, 5.265, 23.581], [1.367, 2.163, 18.074], [8.499, 1.231, 19.999], [3.01, 3.196, 17.913], [4.992, 2.823, 23.634], [3.238, 5.222, 21.628], [-0.232, 4.97, 19.463], [4.936, 6.345, 19.922], [6.739, 5.224, 21.626], [3.241, 2.5, 21.82], [4.99, 5.265, 23.584], [3.24, 3.972, 23.211], [8.493, 2.824, 23.637], [1.489, 1.389, 22.106], [-0.171, 3.441, 17.842], [4.992, 8.074, 23.634], [6.742, 3.971, 23.209], [1.491, 5.266, 23.59], [6.962, 1.146, 17.948], [5.694, 9.566, 14.804], [3.791, 0.317, 17.646], [7.233, 10.362, 16.075], [1.418, 3.734, 19.767], [3.787, 5.9, 15.03], [9.566, 10.432, 12.876], [9.013, 0.529, 14.978], [7.24, 6.627, 14.629], [6.881, 6.484, 18.043], [1.954, 5.069, 14.108], [10.284, 3.273, 14.778], [6.928, 3.375, 13.871], [4.916, 2.226, 17.722], [1.386, 1.188, 16.346], [3.459, 9.386, 15.74], [5.834, 1.765, 15.726], [2.205, 8.884, 12.791]]}, "notes_on_the_results": {"known_limit": "Where our DFT code holds a lanthanide's 4f shell in the core, it uses pslibrary's PAW files with an added f projector. That projector was set by agreement with VASP, so a repeat in VASP isn't wholly independent. "}, "run_times": ["melt and quench of 2 cells with the learned potential PET-MAD, 64 runs (162 atoms): 2,013 to 7,165 s each on 4 vCPUs (AMD EPYC, Intel Xeon).", "r²SCAN relaxation in our DFT code, 127 runs (162 atoms): 134 to 1,082 s each on 16 vCPUs (AMD EPYC, Intel Xeon).", "HSE06 single point in our DFT code, 4 runs (162 atoms): 441 to 840 s each on 16 vCPUs (AMD EPYC, Intel Xeon)."]}